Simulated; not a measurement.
{"material": "LaGa₀.₇₅In₀.₂₅O₃/KNbO₃ on SrTiO₃(001)", "family": "junctions of perovskite oxides", "design": {"substrate": "SrTiO3", "face": "001", "first": "LaGa0.75In0.25O3", "second": "KNbO3"}, "junction": "LaGa₀.₇₅In₀.₂₅O₃/KNbO₃ on SrTiO₃(001)", "structure": "perovskite", "substrate": "SrTiO₃", "face": "(001)", "method": {"program": "dft", "version": "0.2.0 for most permittivities and relaxations of superlattices", "settings": "PAW at 520 eV. Each layer is relaxed in r²SCAN as a strained bulk crystal. Its band edges are those of a dielectric-dependent hybrid, which is PBE0 with its share of exact exchange set once to the inverse of the layer's electronic permittivity in r²SCAN. r²SCAN adds the shifts from a finer k-mesh and from spin–orbit coupling. The potentials at the atoms of an r²SCAN superlattice line up the two layers, whose middles are held while the interfaces relax, and the barriers are the mean of its two interfaces'."}, "check_against_measurements": {"summary": "The barrier for holes was compared with five measured junctions (Schafranek et al., 2011; Treske et al., 2015; Baniecki et al., 2017; Kim et al., 2019; Hoffmann et al., 2026), which are too few for a verdict. Two of the five are photoemission values that their authors think 0.3 and 0.4 eV too small, and two more junctions were left out since laboratories disagree. Its mean error was 0.58 eV in a value, more than the measured values' mean size of 0.34 eV, and 0.43 eV in a change between two junctions, which beats predicting no change (0.73 eV) only through one of the five. Two barriers calculated as 1.1 eV were measured as 0.16 and 0.30 eV, and one calculated as −0.54 eV as 0.15 eV. HSE06, which hadn't been chosen beforehand, did better on the same five, with 0.37 eV in a value and 0.16 eV in a change. The barrier for electrons did worse than predicting no change, with a mean error of 1.2 eV on six junctions, whose values were derived from valence offsets and gaps, or from tunnelling fits that their authors call underestimates (Kim et al., 2017 and 2019; Cho et al., 2021). Alloys and the gaps are unchecked.", "properties": {"barrier for holes": {"bar": "missed, with too few cases, an error in a change of 0.43 eV, against a bar of 0.35 and 0.73 for predicting no change, and an error in a value of 0.58 eV, against a bar of 0.17", "least_change_taken_as_resolved": "0.75 eV"}}, "failed": {"barrier for electrons": "an error in a change of 0.83 eV, against a bar of 0.13 and 0.27 for predicting no change"}}, "warnings": "An alloy is one small ordered cell, the interfaces are undoped, and the atoms don't vibrate. Whether a layer could be grown, or would relax its strain, separate or take another structure, is untested. Each bulk layer keeps a centre of inversion, so a ferroelectric is calculated unpolarised. The superlattice's free planes can polarise. In five junctions with a titanate, barring their moves in the plane changed the r²SCAN line-up by up to 0.05 eV. Relaxed in the DFT code's r²SCAN, eleven alloys' lattice constants lay from 0.1% below to 0.8% above the interpolated ones, so an alloy's strains can be out by that much. Two B cations in equal amounts are in rock-salt order, whose gap may be far from a random alloy's. The layers share an AO plane at one interface and a BO₂ plane at the other, and the barriers are the mean of the two. Those planes leave no charge even where the cations' valences differ, so any electron gas is left out.", "definitions": "The barrier for electrons is the second layer's conduction edge less the first's, and that for holes is the first's valence edge less the second's. Of the four methods, the last is the result, and the only one that the check against measurements speaks of. The substrate only sets the lattice in the plane. Strain is positive under tension, against a lattice that in an alloy is interpolated linearly between calculated ones.", "barriers_from_the_first_layer_into_the_second_eV": {"r²SCAN": {"electrons": -2.525, "holes": 0.283}, "HSE06": {"electrons": -2.577, "holes": 0.288}, "dielectric-dependent hybrid": {"electrons": -2.629, "holes": 0.053}, "that hybrid with spin–orbit coupling": {"electrons": -2.671, "holes": 0.051}}, "calculated_alignment": "between straddling and staggered, as one barrier is under 0.1 eV", "layers": [{"material": "LaGa₀.₇₅In₀.₂₅O₃", "is_an_ordered_model_of_an_alloy": true, "strains_along_the_cell_vectors_in_the_plane_percent": [-1.2, -1.2], "principal_strains_in_the_plane_percent": [-1.2, -1.2], "strain_along_the_growth_percent": 1.61, "mean_bonds_A": {"In–O": 2.12, "Ga–O": 1.989}, "mean_B_O_B_angles_degrees": {"in the plane": 154.0, "across the plane": 155.8}, "electronic_permittivity_r2scan": 4.58, "share_of_exact_exchange": 0.218, "orbitals_of_the_edges_r2scan": {"valence": {"O 2p": 0.928, "In 4d": 0.033, "Ga 3d": 0.021, "La 5d": 0.008, "La 4f": 0.006}, "conduction": {"O 2s": 0.264, "O 2p": 0.126, "In 5s": 0.139, "Ga 4s": 0.306, "La 5s": 0.019, "La 6s": 0.124, "La 5d": 0.009, "La 4f": 0.012}}, "gap_eV": {"r²SCAN": 4.244, "HSE06": 5.184, "dielectric-dependent hybrid": 5.604, "that hybrid with spin–orbit coupling": 5.604}, "structure_before_relaxing_A": {"symbols": ["O", "O", "O", "O", "O", "O", "O", "O", "O", "O", "O", "O", "In", "Ga", "Ga", "Ga", "La", "La", "La", "La"], "cell": [[5.524, 0.0, 0.0], [0.0, 5.524, 0.0], [0.0, 0.0, 7.964403]], "positions": [[1.2429, 1.5191, -0.199107], [4.0049, 1.2429, 0.199107], [1.5191, 4.2811, -0.199107], [4.2811, 4.0049, 0.199107], [0.276205, 0.0, 1.991101], [2.485795, 2.762, 1.991101], [1.2429, 1.5191, 4.181308], [4.0049, 1.2429, 3.783095], [1.5191, 4.2811, 4.181308], [4.2811, 4.0049, 3.783095], [-0.276205, 0.0, 5.973302], [3.038205, 2.762, 5.973302], [0.0, 0.0, 0.0], [2.762, 2.762, 0.0], [0.0, 0.0, 3.982202], [2.762, 2.762, 3.982202], [2.762, 0.0, 1.991101], [0.0, 2.762, 1.991101], [2.762, 0.0, 5.973302], [0.0, 2.762, 5.973302]]}, "structure_after_relaxing_A": {"symbols": ["O", "O", "O", "O", "O", "O", "O", "O", "O", "O", "O", "O", "In", "Ga", "Ga", "Ga", "La", "La", "La", "La"], "cell": [[5.524, 0.0, 0.0], [0.0, 5.524, 0.0], [-0.037171, -0.021673, 8.034126]], "positions": [[1.150606, 1.680822, 7.677279], [3.806436, 1.168845, 0.345208], [1.680392, 4.333482, 7.688917], [4.336223, 3.821505, 0.356847], [0.404072, 0.064077, 2.109266], [2.318849, 2.839207, 2.04469], [1.217351, 1.523664, 4.341688], [3.974985, 1.224653, 3.694566], [1.511844, 4.277674, 4.33956], [4.269478, 3.978663, 3.692437], [5.082757, -0.08575, 5.92486], [3.167979, 2.66312, 5.989435], [0.0, -0.0, 0.0], [2.762, 2.762, 0.0], [-0.018586, -0.010837, 4.017063], [2.743414, 2.751163, 4.017063], [2.791763, -0.184689, 2.057832], [-0.054375, 2.600551, 2.07152], [2.695066, 0.163016, 5.976294], [0.017204, 2.901776, 5.962606]]}}, {"material": "KNbO₃", "is_an_ordered_model_of_an_alloy": false, "strains_along_the_cell_vectors_in_the_plane_percent": [-2.26, -2.26], "principal_strains_in_the_plane_percent": [-2.26, -2.26], "strain_along_the_growth_percent": 0.91, "mean_bonds_A": {"Nb–O": 1.974}, "mean_B_O_B_angles_degrees": {"in the plane": 179.7, "across the plane": 179.9}, "electronic_permittivity_r2scan": 5.63, "share_of_exact_exchange": 0.178, "orbitals_of_the_edges_r2scan": {"valence": {"O 2p": 0.999}, "conduction": {"Nb 4d": 1.0}}, "gap_eV": {"r²SCAN": 2.002, "HSE06": 2.894, "dielectric-dependent hybrid": 3.028, "that hybrid with spin–orbit coupling": 2.983}, "structure_before_relaxing_A": {"symbols": ["O", "O", "O", "O", "O", "O", "O", "O", "O", "O", "O", "O", "Nb", "Nb", "Nb", "Nb", "K", "K", "K", "K"], "cell": [[5.524, 0.0, 0.0], [0.0, 5.524, 0.0], [0.0, 0.0, 8.102603]], "positions": [[1.2429, 1.5191, -0.202594], [4.0049, 1.2429, 0.202594], [1.5191, 4.2811, -0.202594], [4.2811, 4.0049, 0.202594], [0.276161, 0.0, 2.025651], [2.485839, 2.762, 2.025651], [1.2429, 1.5191, 4.253895], [4.0049, 1.2429, 3.848708], [1.5191, 4.2811, 4.253895], [4.2811, 4.0049, 3.848708], [-0.276161, 0.0, 6.076952], [3.038161, 2.762, 6.076952], [0.0, 0.0, 0.0], [2.762, 2.762, 0.0], [0.0, 0.0, 4.051302], [2.762, 2.762, 4.051302], [2.762, 0.0, 2.025651], [0.0, 2.762, 2.025651], [2.762, 0.0, 6.076952], [0.0, 2.762, 6.076952]]}, "structure_after_relaxing_A": {"symbols": ["O", "O", "O", "O", "O", "O", "O", "O", "O", "O", "O", "O", "Nb", "Nb", "Nb", "Nb", "K", "K", "K", "K"], "cell": [[5.524, 0.0, 0.0], [0.0, 5.524, 0.0], [0.0, 0.0, 8.064634]], "positions": [[1.378053, 1.383935, 8.0637], [4.140053, 1.378065, 0.000934], [1.383947, 4.145935, 8.0637], [4.145947, 4.140065, 0.000934], [0.001094, 0.00026, 2.016159], [2.760906, 2.76226, 2.016159], [1.378053, 1.383935, 4.033251], [4.140053, 1.378065, 4.031383], [1.383947, 4.145935, 4.033251], [4.145947, 4.140065, 4.031383], [5.522906, -0.00026, 6.048476], [2.763094, 2.76174, 6.048476], [0.0, -0.0, 0.0], [2.762, 2.762, 0.0], [0.0, -0.0, 4.032317], [2.762, 2.762, 4.032317], [2.762119, 2.6e-05, 2.016159], [-0.000119, 2.762026, 2.016159], [2.761881, -2.6e-05, 6.048476], [0.000119, 2.761974, 6.048476]]}}], "superlattice": {"thicknesses_A": {"KNbO₃": 22.2, "LaGa₀.₇₅In₀.₂₅O₃": 26.1}, "atoms_held": [1, 3, 6, 8, 11, 14, 17, 20, 23, 26, 29, 31, 34, 36, 39, 42, 45, 48, 51, 53, 56, 59, 63, 66, 70, 73, 76, 79, 82, 85, 89, 92, 95, 98, 102, 105, 108, 111, 115, 118], "structure_before_relaxing_A": {"symbols": ["O", "O", "O", "O", "O", "O", "O", "O", "O", "O", "O", "O", "O", "O", "O", "O", "O", "O", "O", "O", "O", "O", "O", "O", "O", "O", "O", "O", "O", "O", "O", "O", "O", "Nb", "Nb", "Nb", "Nb", "Nb", "Nb", "Nb", "Nb", "Nb", "Nb", "Nb", "K", "K", "K", "K", "K", "K", "K", "K", "K", "K", "K", "O", "O", "O", "O", "O", "O", "O", "O", "O", "O", "O", "O", "O", "O", "O", "O", "O", "O", "O", "O", "O", "O", "O", "O", "O", "O", "O", "O", "O", "O", "O", "O", "O", "O", "O", "O", "O", "O", "O", "In", "In", "In", "Ga", "Ga", "Ga", "Ga", "Ga", "Ga", "Ga", "Ga", "Ga", "Ga", "La", "La", "La", "La", "La", "La", "La", "La", "La", "La", "La", "La", "La"], "cell": [[5.524, 0.0, 0.0], [0.0, 5.524, 0.0], [-0.120806, -0.070437, 48.288653]], "positions": [[1.257247, 1.313498, 48.287719], [1.378053, 1.383935, 8.0637], [1.378053, 1.383935, 16.128334], [4.140053, 1.378065, 8.065568], [4.140053, 1.378065, 16.130202], [1.263141, 4.075498, 48.287719], [1.383947, 4.145935, 8.0637], [1.383947, 4.145935, 16.128334], [4.145947, 4.140065, 8.065568], [4.145947, 4.140065, 16.130202], [0.001094, 0.00026, 2.016159], [0.001094, 0.00026, 10.080793], [0.001094, 0.00026, 18.145427], [2.760906, 2.76226, 2.016159], [2.760906, 2.76226, 10.080793], [2.760906, 2.76226, 18.145427], [1.378053, 1.383935, 4.033251], [1.378053, 1.383935, 12.097885], [1.378053, 1.383935, 20.162519], [4.140053, 1.378065, 4.031383], [4.140053, 1.378065, 12.096017], [4.140053, 1.378065, 20.160651], [1.383947, 4.145935, 4.033251], [1.383947, 4.145935, 12.097885], [1.383947, 4.145935, 20.162519], [4.145947, 4.140065, 4.031383], [4.145947, 4.140065, 12.096017], [4.145947, 4.140065, 20.160651], [-0.001094, -0.00026, 6.048476], [-0.001094, -0.00026, 14.11311], [2.763094, 2.76174, 6.048476], [2.763094, 2.76174, 14.11311], [2.763094, 2.76174, 22.177744], [0.0, 0.0, -0.0], [0.0, 0.0, 8.064634], [0.0, 0.0, 16.129268], [2.762, 2.762, 8.064634], [2.762, 2.762, 16.129268], [0.0, 0.0, 4.032317], [0.0, 0.0, 12.096951], [0.0, 0.0, 20.161585], [2.762, 2.762, 4.032317], [2.762, 2.762, 12.096951], [2.762, 2.762, 20.161585], [2.762119, 2.6e-05, 2.016159], [2.762119, 2.6e-05, 10.080793], [2.762119, 2.6e-05, 18.145427], [-0.000119, 2.762026, 2.016159], [-0.000119, 2.762026, 10.080793], [-0.000119, 2.762026, 18.145427], [2.761881, -2.6e-05, 6.048476], [2.761881, -2.6e-05, 14.11311], [0.000119, 2.761974, 6.048476], [0.000119, 2.761974, 14.11311], [0.000119, 2.761974, 22.177744], [1.178484, 1.697077, 23.829428], [1.141313, 1.675404, 31.863554], [1.104142, 1.653731, 39.89768], [3.797143, 1.163427, 24.531483], [3.759972, 1.141754, 32.565609], [3.722801, 1.120081, 40.599735], [3.806436, 1.168845, 0.345208], [1.70827, 4.349737, 23.841066], [1.671099, 4.328064, 31.875192], [1.633928, 4.306391, 39.909318], [4.32693, 3.816087, 24.543122], [4.289759, 3.794414, 32.577248], [4.252588, 3.772741, 40.611374], [4.336223, 3.821505, 0.356847], [0.394779, 0.058659, 26.295541], [0.357608, 0.036986, 34.329667], [0.320437, 0.015313, 42.363793], [2.309556, 2.833789, 26.230965], [2.272385, 2.812116, 34.265091], [2.235214, 2.790443, 42.299217], [1.208058, 1.518246, 28.527963], [1.170887, 1.496573, 36.562089], [1.133716, 1.4749, 44.596215], [3.965692, 1.219235, 27.880841], [3.928521, 1.197562, 35.914967], [3.89135, 1.175889, 43.949093], [1.502551, 4.272256, 28.525835], [1.46538, 4.250583, 36.559961], [1.428209, 4.22891, 44.594087], [4.260185, 3.973245, 27.878712], [4.223014, 3.951572, 35.912838], [4.185843, 3.929899, 43.946964], [5.110635, 5.454505, 22.077009], [5.073464, 5.432832, 30.111135], [5.036293, 5.411159, 38.145261], [4.999122, 5.389486, 46.179387], [3.158686, 2.657702, 30.17571], [3.121515, 2.636029, 38.209836], [3.084344, 2.614356, 46.243962], [-0.009293, -0.005418, 24.186275], [-0.046464, -0.027091, 32.220401], [-0.083635, -0.048764, 40.254527], [2.752707, 2.756582, 24.186275], [2.715536, 2.734909, 32.220401], [2.678365, 2.713236, 40.254527], [2.762, 2.762, 0.0], [-0.027879, -0.016255, 28.203338], [-0.06505, -0.037928, 36.237464], [-0.102221, -0.059601, 44.27159], [2.734121, 2.745745, 28.203338], [2.69695, 2.724072, 36.237464], [2.659779, 2.702399, 44.27159], [2.78247, 5.333893, 26.244107], [2.745299, 5.31222, 34.278233], [2.708128, 5.290547, 42.312359], [-0.063668, 2.595133, 26.257795], [5.423161, 2.57346, 34.291921], [5.38599, 2.551787, 42.326047], [2.722944, 0.179271, 22.128443], [2.685773, 0.157598, 30.162569], [2.648602, 0.135925, 38.196695], [2.611431, 0.114252, 46.230821], [0.007911, 2.896358, 30.148881], [-0.02926, 2.874685, 38.183007], [-0.066431, 2.853012, 46.217133]]}, "structure_after_relaxing_A": {"symbols": ["O", "O", "O", "O", "O", "O", "O", "O", "O", "O", "O", "O", "O", "O", "O", "O", "O", "O", "O", "O", "O", "O", "O", "O", "O", "O", "O", "O", "O", "O", "O", "O", "O", "Nb", "Nb", "Nb", "Nb", "Nb", "Nb", "Nb", "Nb", "Nb", "Nb", "Nb", "K", "K", "K", "K", "K", "K", "K", "K", "K", "K", "K", "O", "O", "O", "O", "O", "O", "O", "O", "O", "O", "O", "O", "O", "O", "O", "O", "O", "O", "O", "O", "O", "O", "O", "O", "O", "O", "O", "O", "O", "O", "O", "O", "O", "O", "O", "O", "O", "O", "O", "In", "In", "In", "Ga", "Ga", "Ga", "Ga", "Ga", "Ga", "Ga", "Ga", "Ga", "Ga", "La", "La", "La", "La", "La", "La", "La", "La", "La", "La", "La", "La", "La"], "cell": [[5.524, 0.0, 0.0], [0.0, 5.524, 0.0], [-0.120806, -0.070437, 48.288653]], "positions": [[1.289152, 1.318876, 47.959494], [1.378053, 1.383935, 8.0637], [1.380111, 1.376478, 16.097789], [4.140053, 1.378065, 8.065568], [4.149461, 1.391726, 16.144622], [1.258208, 4.089104, 47.951892], [1.383947, 4.145935, 8.0637], [1.366291, 4.143845, 16.098758], [4.145947, 4.140065, 8.065568], [4.133556, 4.159253, 16.137104], [0.095185, 0.015386, 1.955626], [0.001094, 0.00026, 10.080793], [0.055743, 0.008681, 18.140819], [2.695102, 2.781811, 2.004347], [2.760906, 2.76226, 10.080793], [2.689811, 2.779904, 18.117722], [1.377022, 1.3882, 4.02973], [1.378053, 1.383935, 12.097885], [1.275449, 1.494107, 20.272076], [4.152573, 1.386098, 3.972052], [4.140053, 1.378065, 12.096017], [3.948649, 1.208072, 20.066735], [1.378919, 4.163511, 4.032259], [1.383947, 4.145935, 12.097885], [1.56478, 4.351283, 20.339607], [4.15438, 4.162171, 3.973836], [4.145947, 4.140065, 12.096017], [4.316423, 3.98245, 20.030564], [-0.013327, 0.007691, 6.032349], [-0.001094, -0.00026, 14.11311], [2.774103, 2.767994, 6.063464], [2.763094, 2.76174, 14.11311], [2.959796, 2.714114, 22.077862], [-0.031796, 0.033349, 0.066124], [0.0, 0.0, 8.064634], [-3e-05, -0.002514, 16.09142], [2.762, 2.762, 8.064634], [2.754317, 2.760749, 16.141786], [0.006885, 0.014975, 4.09551], [-0.0, 0.0, 12.096951], [-0.041986, 0.08465, 20.113683], [2.758246, 2.777208, 3.913761], [2.762, 2.762, 12.096951], [2.783114, 2.867739, 20.190462], [2.775108, 0.022107, 1.95918], [2.762119, 2.6e-05, 10.080793], [2.747549, 0.011698, 18.088989], [-0.008805, 2.787284, 1.962573], [-0.000119, 2.762026, 10.080793], [-0.00272, 2.763434, 18.088098], [2.763639, 0.006186, 6.039266], [2.761881, -2.6e-05, 14.11311], [0.000278, 2.7695, 6.039404], [0.000119, 2.761974, 14.11311], [0.028481, 2.856464, 22.279153], [1.33057, 1.554479, 24.008669], [1.141313, 1.675404, 31.863554], [1.099439, 1.655226, 39.908026], [3.875332, 1.180664, 24.498115], [3.759972, 1.141754, 32.565609], [3.71755, 1.113954, 40.614842], [4.187077, 1.441481, -0.035533], [1.77901, 4.357632, 23.994998], [1.671099, 4.328064, 31.875192], [1.638103, 4.307411, 39.92079], [4.283774, 3.85392, 24.653568], [4.289759, 3.794414, 32.577248], [4.252523, 3.765895, 40.629803], [4.127004, 4.193406, -0.044741], [0.388351, 0.040127, 26.343923], [0.357608, 0.036986, 34.329667], [0.301941, 0.008482, 42.371886], [2.334242, 2.806265, 26.305078], [2.272385, 2.812116, 34.265091], [2.244394, 2.784292, 42.316764], [1.225694, 1.510391, 28.555137], [1.170887, 1.496573, 36.562089], [1.090477, 1.49197, 44.579345], [3.987339, 1.226218, 27.918077], [3.928521, 1.197562, 35.914967], [3.854148, 1.126929, 44.018023], [1.514345, 4.268134, 28.552778], [1.46538, 4.250583, 36.559961], [1.444688, 4.25138, 44.58085], [4.269299, 3.968692, 27.917733], [4.223014, 3.951572, 35.912838], [4.213146, 3.894687, 44.023896], [5.216404, 5.524228, 22.069806], [5.077843, 5.430718, 30.127857], [5.036293, 5.411159, 38.145261], [5.111733, 5.443875, 46.230847], [3.16478, 2.657412, 30.202689], [3.121515, 2.636029, 38.209836], [2.975413, 2.658344, 46.223189], [0.018909, -0.060827, 24.222672], [-0.046464, -0.027091, 32.220401], [-0.086778, -0.052773, 40.258846], [2.741471, 2.75195, 24.350717], [2.715536, 2.734909, 32.220401], [2.679284, 2.708932, 40.257281], [2.77123, 2.79706, -0.021676], [-0.020025, -0.024356, 28.231042], [-0.06505, -0.037928, 36.237464], [-0.086883, -0.07551, 44.292111], [2.751672, 2.749106, 28.248981], [2.69695, 2.724072, 36.237464], [2.628563, 2.681938, 44.286603], [2.786321, 5.360567, 26.283203], [2.745299, 5.31222, 34.278233], [2.704338, 5.275094, 42.32792], [-0.045334, 2.580446, 26.290835], [5.423161, 2.57346, 34.291921], [5.380418, 2.53756, 42.350559], [2.722902, 0.217654, 22.374522], [2.693084, 0.155136, 30.177614], [2.648602, 0.135925, 38.196695], [2.649118, 0.01676, 46.243882], [0.012841, 2.893777, 30.156402], [-0.02926, 2.874685, 38.183007], [-0.12366, 2.768311, 46.251202]]}}, "run_times": ["r²SCAN relaxation of a strained layer in the DFT code, 4 runs (20 atoms): 18 to 101 s each on 16 vCPUs (AMD EPYC, Intel Xeon).", "r²SCAN bands and permittivity of a strained layer in the DFT code, 2 runs (20 atoms): 104 to 238 s each on 16 vCPUs (Intel Xeon).", "r²SCAN, HSE06, dielectric-dependent hybrid and spin–orbit levels of a strained layer in the DFT code, 2 runs (20 atoms): 104 to 286 s each on 16 vCPUs (AMD EPYC, Intel Xeon).", "r²SCAN relaxation of the superlattice (120 atoms): 306 s on 16 vCPUs (Intel Xeon)."]}